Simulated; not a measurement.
{"formula": "Ba2IrZn2", "space_group": "C2/m", "property": "Mössbauer parameters", "of": {"nucleus": "193Ir"}, "method": {"name": "r²SCAN", "program": "dft", "known_error": "These runs use's own PAW data, which differ from the ground state's."}, "notes": ["Spin–orbit coupling is left out, which can move the gradients at and beside Ir. In our tests it moved some heavy elements' by next to nothing, and Bi's in Bi₂Se₃ by over half."], "values": {"sites": {"Ir": {"isomer_shift_mm_per_s": 1.5, "quadrupole_splitting_mm_per_s": 2.98, "Vzz_1e21_V_per_m2": 18.6, "asymmetry": 0.51, "Vzz_axis": "at 88° to its shortest bond (to Zn)"}}}, "structure": {"cell": {"a": 12.259, "b": 4.289, "c": 12.332, "beta": 114}, "sites": [["Ba", "4i", 0.0889, 0, 0.383], ["Ba", "4i", 0.2974, 0, 0.8743], ["Ir", "4i", 0.4298, 0, 0.189], ["Zn", "4i", 0.034, 0, 0.903], ["Zn", "4i", 0.3683, 0, 0.3556]], "relaxed_in": "r²SCAN", "starting_structure": "a calculated one from the Alexandria database"}, "ground_state": {"method": "r²SCAN", "program": "dft", "energy_above_hull_meV_per_atom": 61, "magnetic_order": "none"}, "notes_on_the_results": {"notes": ["The parameters are for atoms at rest. Velocities are for the γ ray of 73 keV. The splitting has the sign of eQVzz, for the ground level's tabulated quadrupole moment Q of +751 mb (Stone, IAEA, INDC(NDS)-0833, 2021).", "By Löwdin's projections in the DFT code, Ir's d orbitals hold 8.48 electrons, and dxy + dx²−y² − (dxz + dyz)/2 − dz² is −0.03, with z along the axis of Vzz. These counts move charge from anions to cations, so they compare only between sites with like neighbours, and to about 0.03 electron. A positive imbalance makes Vzz more positive, but uneven p orbitals, which aren't counted, often outweigh it.", "The isomer shift is against Ir metal, from the density at the nucleus by a straight line that is fitted to the measured shifts of 7 sites. So few sites make the known error itself unsure, and five of them are complex ions, which we calculated in salts of our own choice."]}, "run_times": {"this_property": ["r²SCAN single point with electric field gradients (10 atoms, 1,440 k-points): 59 s on 16 vCPUs (Intel Xeon).", "r²SCAN single point with electric field gradients on a coarser k-mesh as a check (10 atoms, 675 k-points): 3.4 min on 4 vCPUs (Intel Xeon).", "r²SCAN single point (10 atoms, 320 k-points): 22 s on 16 vCPUs (AMD EPYC).", "Together these used 35 vCPU-minutes."]}}